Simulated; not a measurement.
{"formula": "Na2NpVO6", "space_group": "C2/m", "property": "orbital make-up of the electronic states", "method": {"name": "r²SCAN+U (U = 1 eV on Np and 1 eV on V), with Löwdin's projections of the states", "program": "dft", "known_error": "We haven't tested it with a U on an f shell, and without a U another choice of orbitals often changes a share by 10 to 60% of itself, and typically moves a centre by 0.1 eV, or by 0.3 for an early metal's d and 0.7 for a metal's p."}, "notes": ["The DFT code projects the states on free atoms' orbitals, made orthogonal by Löwdin's method, and our own script averages over energy, so counts and shares are approximate.", "A shell's centre is the mean energy of the middle 80% of its filled states, over all its element's atoms, and its marks are the means around their 10% and 90% points. Its count includes its share of the bonds, so a formally empty shell has one too.", "What a shell has below the lowest energy that is counted, as in the 2s bands of N, O and F, is left out, so its count can be short.", "Energies are from the valence-band top, and states are counted down to −12 eV. A shell may have gaps between its marks, so its centre is a mean and needn't be a level. Weight in a distant band can pull a mark far out, and the centre too.", "The U lowers the filled states of the shell that it acts on and raises the empty ones, so these figures depend on its size.", "In reality the 5f states of Np are much changed by spin–orbit coupling and by correlation, which are left out, so their figures are only a rough guide.", "The shares of the highest filled and the lowest empty state are means over any states that are degenerate with them. Those within 0.3 eV can differ, since a flatter band nearby can outweigh that state.", "The rest of the states lies in shells that aren't named, such as most elements' outer s, or in no orbital, as between the atoms. Most metals' empty p shells aren't projected on, so their neighbours' counts and shares take in part of that weight.", "The d shell of Np is wide enough to take in part of the neighbours' states, so its weight in the filled states can be too high.", "The remaining notes are on the crystal's structure and ground state.", "The ground state's moments on neptunium are the spins alone, without the orbital moments that spin–orbit coupling brings. The real moments on neptunium, and their order, may be quite different, or they may vanish.", "In our tests on oxides, the gap in r²SCAN with a U missed measured ones by 0.5 eV on average, and was about as often too wide as too narrow.", "With spin–orbit coupling a gap in r²SCAN+U is usually too narrow, so it needn't be nearer the real one than the gap without.", "r²SCAN+U can choose the wrong magnetic order, or give one to a crystal that really has none."], "caution": "The crystal's structure or ground state is in some doubt; see the notes after the results.", "structure": {"cell": {"a": 9.464, "b": 5.608, "c": 5.525, "beta": 124.75}, "sites": [["Na", "4i", 0.2527, 0, 0.7662], ["Np", "2a", 0, 0, 0], ["V", "2d", 0, 0.5, 0.5], ["O", "4i", 0.2731, 0, 0.3604], ["O", "8j", 0.0471, 0.2509, 0.7966]], "relaxed_in": "r²SCAN+U (U = 1 eV on Np and 1 eV on V)", "starting_structure": "a calculated one from the Alexandria database"}, "values": {"filled_shells": {"Np 6d": {"electrons_per_atom": 1.7, "centre_eV": -4.18, "lower_mark_eV": -5.3, "upper_mark_eV": -2.6}, "Np 5f": {"electrons_per_atom": 3.6, "centre_eV": -2.32, "lower_mark_eV": -4.1, "upper_mark_eV": -1.2}, "V 3d": {"electrons_per_atom": 2.9, "centre_eV": -3.2, "lower_mark_eV": -5.2, "upper_mark_eV": 0.0}, "O 2p": {"electrons_per_atom": 4.7, "centre_eV": -3.08, "lower_mark_eV": -5.0, "upper_mark_eV": -1.4}}, "shares_within_0.3_eV_of_the_valence_band_top_percent": {"V 3d": 64, "O 2p": 25, "Np 5f": 7, "Np 6d": 2, "the rest": 2}, "shares_within_0.3_eV_of_the_conduction_band_bottom_percent": {"V 3d": 44, "Np 5f": 43, "O 2p": 9, "Np 6d": 1, "the rest": 2}, "shares_of_the_highest_filled_state_percent": {"V 3d": 62, "O 2p": 28, "Np 5f": 7, "Np 6d": 2, "the rest": 2}, "shares_of_the_lowest_empty_state_percent": {"Np 5f": 52, "V 3d": 39, "O 2p": 6, "the rest": 2}}, "ground_state": {"method": "r²SCAN+U", "program": "dft", "energy_above_hull_meV_per_atom": 123, "magnetic_order": "antiferromagnetic"}, "notes_on_the_results": {"notes": ["The remaining notes are on the crystal's structure and ground state.", "The electrons with a U may settle in several states, and this is the lowest that a search found in this cell."]}, "run_times": {"this_property": ["r²SCAN+U single point with density of states (20 atoms, 100 k-points, 700-point k-mesh for the density of states, spin-polarised): 3.8 min on 16 vCPUs (Intel Xeon)."]}}